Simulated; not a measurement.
{"formula": "Nb3Sn", "space_group": "Pm-3n", "property": "the elastic constants, and the bulk, shear and Young's moduli", "method": {"name": "small strains, starting from the crystal as relaxed in LDA", "program": "our DFT code", "run_in": "LDA", "as_run": ["Our DFT code strained the relaxed crystal, in LDA."], "in_general": "The cell is strained slightly along each independent direction, its atoms are relaxed, and the elastic constants are read from the stresses, in the ground state's own method and magnetic order. The moduli are Hill's means for a dense polycrystal at 0 K. They say how a perfect crystal gives at first, and nothing of when it yields or breaks. Our DFT code, VASP or ABINIT gives the forces and stresses, and our own scripts fit the constants to them. Outside our DFT code they also relax the atoms, and they correct VASP's stress for its cutoff."}, "notes": ["Our DFT code strained the relaxed crystal, in LDA."], "values": {"bulk_modulus_in_GPa": 187, "shear_modulus_in_GPa": 39, "Young's_modulus_in_GPa": 110}, "structure": {"cell": {"a": 5.221}, "sites": [["Nb", "6c", 0.25, 0, 0.5], ["Sn", "2a", 0, 0, 0]], "relaxed_in": "LDA", "starting_structure": "a measured one from the Crystallography Open Database"}, "notes_on_the_results": {"notes": ["Elastic constants in GPa (atoms relaxed under strains of about 2%): C₁₁ = 244, C₁₂ = 159, C₄₄ = 36.8.", "A polycrystal, by Hill's mean: bulk modulus 187 GPa, shear modulus 39.0 GPa, Young's modulus 110 GPa, Poisson's ratio 0.40."]}, "run_times": {"this_calculation": ["Our DFT code, LDA relaxation in a fixed cell for the elastic constants, 2 runs (8 atoms, 13×13×13 k-mesh): 30 s (6 steps) and 33 s (7 steps) on 16 vCPUs (AMD EPYC)."]}}